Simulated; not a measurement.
{"formula": "BiIrS", "space_group": "P2_13", "property": "lattice thermal conductivity", "of": {"temperature_K": 300}, "method": {"name": "the phonons' Boltzmann equation with three-phonon, four-phonon and isotope scattering, and wave-like tunnelling between branches, on forces from r²SCAN", "program": "The DFT code, phono3py 4.13 and FourPhonon 1.3, with our own scripts for the force constants", "known_error": "In our test of r²SCAN near 300 K on 44 crystals that are bonded in three dimensions, it lay typically 13% above single crystals' measured values and 50% above polycrystals', and one in ten was off by a factor of 2."}, "notes": ["The crystal is taken as perfectly ordered, and any mixing of its elements on one kind of site, as in a solid solution, would usually lower the conductivity, and greatly if their masses differ widely.", "The conductivity is a mean over directions, for the perfect lattice as it is at 0 K, whether or not that survives to this temperature.", "The force constants were fitted to the forces in 90 randomly displaced supercells, with Born charges found by perturbation theory with r²SCAN.", "The strongest bonds set the cubic forces' share, which says little of a loosely held atom.", "The carriers' medians are weighted by the heat that each mode carries, and that of the free path needn't be the product of the other two. These medians follow whichever modes still carry the heat, so more scattering can raise them.", "Branches are counted from the lowest at each wavevector.", "The phonons' mesh has 729 wavevectors, and a listed mode's share of the heat is that of all its equivalent wavevectors together. The modes nearest Γ also stand for the longer waves that the mesh misses, so their shares, and those of the lowest frequencies, depend on the mesh.", "The grains' walls are taken to scatter every phonon.", "Wavevectors q are in the reciprocal axes of the conventional cell.", "The vibrations are calculated without spin–orbit coupling, which can shift them with such heavy atoms.", "The remaining notes are on the crystal's structure and ground state.", "Without spin–orbit coupling, the gap in r²SCAN of a compound of Pb, Bi or Po can be far wider than the real one, as it is in PbTe and Bi₂Te₃.", "With spin–orbit coupling a gap in r²SCAN is usually too narrow, so it needn't be nearer the real one than the gap without."], "structure": {"cell": {"a": 6.185}, "sites": [["Bi", "4a", 0.3711, 0.3711, 0.3711], ["Ir", "4a", 0.0217, 0.0217, 0.0217], ["S", "4a", 0.6175, 0.6175, 0.6175]], "relaxed_in": "r²SCAN", "starting_structure": "a calculated one from the Materials Project"}, "values": {"conductivity_W_per_m_K": 16, "isotopically_pure_conductivity_W_per_m_K": 16, "conductivity_in_100_nm_grains_W_per_m_K": 7.1, "frequency_below_which_heat_is_carried_in_100_nm_grains_cm-1": {"50%": 65, "90%": 101}, "percent_of_heat_by_the_lowest_three_branches_in_100_nm_grains": 67, "lattice_thermal_diffusivity_mm2_per_s": 8.3, "isochoric_heat_capacity_MJ_per_m3_K": 1.94, "heat_carriers": {"median_free_path_nm": 150, "median_speed_km_per_s": 2.1, "median_lifetime_ps": 62, "percent_of_heat_capacity_that_carries_half_the_heat": 2.1}, "frequency_below_which_heat_is_carried_cm-1": {"50%": 57, "90%": 92}, "percent_of_heat_by_frequency_cm-1": {"0 to 40": 22, "40 to 60": 37, "60 to 80": 25, "80 to 100": 11, "100 to 120": 5, "over 120": 1}, "percent_of_heat_by_branch": {"1": 30, "2": 26, "3": 24, "4": 5, "5": 5, "6": 2, "7 to 36": 8}, "modes_that_carry_the_most_heat": [{"branch": 3, "at": "q = (1/9, 1/9, 0)", "equivalent_wavevectors": 12, "frequency_cm-1": 37, "speed_km_per_s": 4.2, "lifetime_ps": 100, "percent_of_heat": 5.2}, {"branch": 3, "at": "q = (2/9, 1/9, 1/9)", "equivalent_wavevectors": 24, "frequency_cm-1": 61, "speed_km_per_s": 3.4, "lifetime_ps": 56, "percent_of_heat": 2.8}, {"branch": 3, "at": "q = (1/9, 1/9, 1/9)", "equivalent_wavevectors": 8, "frequency_cm-1": 44, "speed_km_per_s": 4.0, "lifetime_ps": 100, "percent_of_heat": 2.7}, {"branch": 3, "at": "q = (2/9, 0, 1/9)", "equivalent_wavevectors": 12, "frequency_cm-1": 57, "speed_km_per_s": 3.6, "lifetime_ps": 90, "percent_of_heat": 2.6}, {"branch": 3, "at": "q = (2/9, 1/9, 0)", "equivalent_wavevectors": 12, "frequency_cm-1": 57, "speed_km_per_s": 3.6, "lifetime_ps": 87, "percent_of_heat": 2.5}, {"branch": 1, "at": "q = (1/9, 1/9, 0)", "equivalent_wavevectors": 12, "frequency_cm-1": 20, "speed_km_per_s": 2.4, "lifetime_ps": 150, "percent_of_heat": 2.4}, {"branch": 3, "at": "q = (1/9, 0, 0)", "equivalent_wavevectors": 6, "frequency_cm-1": 28, "speed_km_per_s": 4.6, "lifetime_ps": 53, "percent_of_heat": 1.8}, {"branch": 2, "at": "q = (1/3, 1/9, 1/9)", "equivalent_wavevectors": 24, "frequency_cm-1": 49, "speed_km_per_s": 2.3, "lifetime_ps": 82, "percent_of_heat": 1.7}], "heat_capacity_weighted_anharmonic_linewidth_percent_of_frequency": 0.31, "cubic_forces_at_classical_thermal_displacements_percent_of_harmonic": 13, "four_phonon_percent_of_heat_carrying_phonons_scattering": 5, "tunnelling_percent_of_conductivity": 0}, "ground_state": {"method": "r²SCAN", "program": "dft", "energy_above_hull_meV_per_atom": 0, "magnetic_order": "none"}, "notes_on_the_results": {"notes": ["The conductivity would be 6% higher without four-phonon scattering, and 1% lower in the relaxation-time approximation.", "Our own correction for the longest sound waves, which phono3py's mesh samples poorly, gives 7% of the conductivity.", "By the fitted force constants, the lowest optical mode at Γ is 84 cm⁻¹, with 79% of its kinetic energy on Bi and 18% on Ir; and the lowest mode of the waves that double the cell, at X, is 59 cm⁻¹, moving the atoms mostly across the wavevector, with 54% of its kinetic energy on Bi and 41% on Ir.", "A separate calculation of its harmonic spectrum, by frozen waves, found no imaginary mode at its own wavevectors."]}, "run_times": {"this_property": ["Drawing of randomly displaced supercells: 1 s on 4 vCPUs (Intel Xeon).", "r²SCAN single point, 82 runs: from 9 s (48 atoms, 2×2×2 k-mesh) to 47 s (60 atoms, 18 k-points) on 16 vCPUs (AMD EPYC), summing to 23 min.", "r²SCAN single point, 12 runs (36 atoms): from 18 s to 39 s (both of those: 2×2×2 k-mesh) on 4 vCPUs (AMD EPYC), summing to 6.3 min.", "r²SCAN DFPT permittivity and Born charges with their ground state (12 atoms, 5×5×5 k-mesh, further k-points of its own for the field's response): 15 s on 16 vCPUs (AMD EPYC).", "phono3py and FourPhonon, phonon Boltzmann transport with three-phonon scattering and randomly sampled four-phonon processes, after a fit of force constants to given forces (12 atoms, 729 three-phonon q-points): 1.9 min on 16 vCPUs (AMD EPYC).", "Together these used 7.2 vCPU-hours."]}}